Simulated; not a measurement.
{"property": "adsorption energy", "adsorbate": "C2H4", "adsorbate_name": "ethylene", "adsorbate_formula": "C2H4", "surface": "bare rutile SnO₂(110)", "series": ["Adsorption of C2H4 on bare oxides, changing the oxide", "Adsorption of C2H4 on rutile SnO₂(110), changing how the surface is ended"], "definition": "The energy of the slab with one adsorbate, less those of the relaxed clean slab and the free adsorbate, so that a negative one means binding. It has no zero-point, thermal or spin–orbit term.", "method": "Plane-wave PAW DFT, with a dipole correction and Gaussian smearing of 0.01 eV, extrapolated to none. r²SCAN+rVV10 relaxed the slabs at a cutoff of 570 eV with the Γ point. rev-vdW-DF2, RPBE-D3, HSE06-D3 and ωB97M-V are self-consistent single points on those structures, at 510 eV (570 for ωB97M-V). D3 is the dftd3 library's, with zero damping for RPBE and Becke–Johnson damping for HSE06. The free adsorbate is in a box, at Γ. The DFT code's cutoffs are the middle of a smooth edge, and its single points have its search for lower electronic states. The slab's runs have no spin, and that with the adsorbate was tested for a magnetic state. Another of this case's structures may have a partly filled band, so this one and the clean slab also had single points with a Γ-centred 3×3 mesh. Those move its energy in r²SCAN+rVV10 only by 0.03 eV (2% of the first value), and the first mesh's values are kept. The lowest few structures were ranked again on the denser mesh, which gives the other relaxed structures' energies.", "slab": "The slab was cut from the bulk crystal, with 4 trilayers, of which the lowest 2 are held. Its back is bare and relaxed. Its cell has 96 O and 48 Sn, and one adsorbate on one side, which is 0.78 per nm².", "search": "The learned potential PET-MAD with D3 proposed poses from 80 starts and 48 further moves. DFT took a few steps in 3 trials, and went on to relax 2. The search was for the whole molecule, and didn't look for its reactions, whose products may lie much lower. Starts were put in contact, so a barrier may lie between the gas and a structure here.", "known_errors": "Against 25 measured energies of small molecules on bare MgO, TiO₂ and ZnO, r²SCAN+rVV10 passed our check. It missed them by 0.12 eV on average (20% of their mean), always binding too strongly, and changes between like cases by 0.08 eV (23%). The other methods' errors in the energies were 9% in rev-vdW-DF2, 17% in RPBE-D3, 24% in HSE06-D3 and 19% in ωB97M-V. In 76 adsorptions of molecules on silicon and, less often, its oxide and nitride, mostly weak ones, the mean differences from our values corrected to CCSD(T) were 8% (0.05 eV) for r²SCAN+rVV10, 10% for rev-vdW-DF2, 12% for ωB97M-V, 15% for RPBE-D3 and 17% for HSE06-D3. In 70 random cases, two searches that were at least as thorough as this one differed by over 0.05 eV in five (by up to 1.2 eV, or about 50%), and in a sixth only one of them found a minimum with the molecule whole. So a lower structure is missed in a few per cent or more. In 25 cases, 1.3 to 2 times the area moved the energy by 0.02 eV on average (1%), and 0.19 at most. In 27 cases on nine crystalline faces, a slab half as thick again moved it by 0.01 eV on average (1%) and 0.08 at most, but on rutile TiO₂(110) the thickness moved it by up to 0.3 eV (12%).", "notes": ["Binding on this face changes with the number of layers. On the bare slab, split water is bound about 0.1 eV (6%) more weakly than with five or six."], "adsorption_energy_eV": {"r²SCAN+rVV10": -1.69, "rev-vdW-DF2": -1.45, "RPBE-D3": -1.21, "HSE06-D3": -1.8, "ωB97M-V": -1.75}, "agreement": "The 5 functionals agree on the sign. They span 0.59 eV, or 35% of r²SCAN+rVV10's value.", "log10_of_the_desorption_rate_per_s": {"about": "Only an estimate, which takes the binding energy for the barrier. Its prefactor of 1e15 per second is assumed, and could be off by two or three powers of ten. Each 0.1 eV of error in the energy is about another, and r²SCAN+rVV10 mostly binds too strongly, so the true rate is probably higher, and may lie outside the range. A reaction may come first.", "150 °C": {"r²SCAN+rVV10": -5, "range_over_the_functionals": [-6, 1]}, "300 °C": {"r²SCAN+rVV10": 0, "range_over_the_functionals": [-1, 4]}}, "in_r²SCAN+rVV10": {"geometry": {"about": "A bond here is a distance within 0.4 Å of the sum of two covalent radii, or 0.3 Å with H.", "binding": "1 of its C is bonded to 1 Sn of the surface; 1 of its C is bonded to 1 O of the surface.", "bonds_to_the_surface": {"adsorbate C (which had bonds to 1 C and 2 H) to surface Sn (which had bonds to 5 O)": {"ang": [2.18], "bond_index_ICOBI": [0.73]}, "adsorbate C (which had bonds to 1 C and 2 H) to surface O (which had bonds to 2 Sn)": {"ang": [1.46], "bond_index_ICOBI": [0.9]}}, "height_of_its_lowest_C_over_the_outermost_O_ang": 0.79, "its_most_changed_bonds_free_and_adsorbed_ang": {"C–C": [[1.325, 1.528]], "C–H": [[1.083, 1.092], [1.083, 1.091], [1.084, 1.092], [1.084, 1.091]]}, "largest_move_in_the_slab_but_for_H_ang": {"O": 0.32}, "shortest_distance_to_its_periodic_images_ang": 8.72}, "parts_of_the_energy_eV": {"straining_the_slab": 1.29, "straining_the_adsorbate": 2.61, "joining_the_two_in_those_shapes": -5.59}, "rVV10's_term_within_the_whole_eV": -0.27, "bader_charges_e": {"net_on_the_adsorbate's_atoms": 0.26, "at_its_closest_bonds_before_and_after": {"surface Sn (which had bonds to 5 O)": [2.53, 2.37], "adsorbate C (which had bonds to 1 C and 2 H)": [-0.03, -0.33], "surface O (which had bonds to 2 Sn)": [-1.22, -1.21]}}, "dipole_of_the_free_adsorbate_debye": 0.0, "shift_of_the_vacuum_level_on_adsorption_eV": -0.6, "vibrations": {"about": "Harmonic and unscaled. The slab is fixed but for atoms bonded to the adsorbate (unless 6.5 or more times as heavy as their partner), so some modes are partly the slab's. The zero-point change is with all of it fixed. The adsorbed list has only modes with over 12% of their kinetic energy on the adsorbate. Modes against the surface are rough, and those under 100 cm⁻¹ aren't listed.", "free_per_cm": [3224, 3194, 3133, 3119, 1683, 1470, 1380, 1245, 1078, 973, 967, 831], "adsorbed_per_cm": [3112, 3081, 3048, 3031, 1487, 1447, 1390, 1304, 1202, 1115, 1000, 941, 885, 694, 580, 459, 393, 337, 187, 158, 114], "change_of_zero_point_energy_on_adsorption_eV": 0.14}, "other_relaxed_structures": [{"binding": "2 of its C are each bonded to 1 O of the surface.", "closest_bonds": ["adsorbate C (which had bonds to 1 C and 2 H) to surface O (which had bonds to 2 Sn), 1.44 Å", "adsorbate C (which had bonds to 1 C and 2 H) to surface O (which had bonds to 2 Sn), 1.44 Å"], "energy_from_the_same_zero_eV": -1.27}], "structure": {"about": "In Å, from the slab's nearest atom, with z along the outward normal.", "cell_ang": [[11.709, 0.0, 0.0], [4.018, 10.997, 0.0], [0.0, 0.0, 34.0]], "adsorbate": ["C 0.66 -0.68 1.12", "C 1.25 -2.06 0.84", "H 1.44 0.01 1.45", "H -0.10 -0.75 1.90", "H 0.57 -2.86 1.13", "H 2.17 -2.19 1.40"], "nearest_atoms_of_the_slab": ["O 0.00 0.00 0.00", "Sn 1.70 -2.46 -1.26", "O 2.43 2.04 0.03", "O -0.42 -2.43 -1.51", "O 1.09 -4.48 -1.24", "Sn 1.21 1.18 -1.27", "O 2.40 -0.46 -1.46", "O 3.81 -2.58 -1.22", "Sn -1.54 -0.75 -1.25", "O -2.76 -1.62 0.04", "Sn -0.90 -4.38 -1.56", "O 3.65 -5.24 0.05", "O -0.24 0.31 -2.53"]}}, "orbital_levels_from_the_vacuum_eV": {"about": "A thin slab's edges differ from a thick crystal's, and may be those of either face. An empty level within 1.2 eV of the vacuum is left out.", "r²SCAN+rVV10": {"clean_slab_over_the_whole_zone": {"highest_filled": -7.83, "lowest_empty": -6.4}, "free_adsorbate": {"highest_filled": -6.95}, "with_the_adsorbate_on_the_mesh": {"highest_filled": -7.26, "lowest_empty": -5.75, "shares_of_those_on_the_adsorbate": [0.0, 0.01]}}, "HSE06": {"clean_slab_over_the_whole_zone": {"highest_filled": -8.64, "lowest_empty": -6.22}, "free_adsorbate": {"highest_filled": -7.51}, "with_the_adsorbate_on_the_mesh": {"highest_filled": -7.91, "lowest_empty": -5.57, "shares_of_those_on_the_adsorbate": [0.48, 0.01]}}}, "runs_below": "They are those on the slab with its adsorbate, and any that ran out of memory. The references' had like inputs, and are left out with their warnings. The first steps were stopped after six on purpose, which the DFT code can call a failure.", "run_times": ["search for poses with the learned potential PET-MAD-S 1.6.0 and D3 (150 atoms): 1,605 s on 16 vCPUs (AMD EPYC).", "r²SCAN+rVV10 first steps from several poses in the DFT code (150 atoms): 234 s on 8 vCPUs (AMD EPYC).", "r²SCAN+rVV10 relaxation (150 atoms): 306 s on 8 vCPUs (Intel Xeon).", "r²SCAN+rVV10 forces at displaced structures, for vibrations, in the DFT code, 2 runs (150 atoms): 2,291 to 2,360 s each on 8 vCPUs (AMD EPYC).", "run in the DFT code that needed more memory, 5 runs: 129 to 1,180 s each on 8 vCPUs (AMD EPYC, Intel Xeon).", "r²SCAN+rVV10 single point, 5 runs (150 atoms): 108 to 588 s each on 16 vCPUs (Intel Xeon).", "rev-vdW-DF2 and RPBE single points, 2 runs (150 atoms): 83 to 92 s each on 8 vCPUs (AMD EPYC, Intel Xeon).", "HSE06 single point, 2 runs (150 atoms): 678 to 1,558 s each on 8 vCPUs (AMD EPYC, Intel Xeon).", "ωB97M-V single point, 2 runs (150 atoms): 1,558 to 1,755 s each on 16 vCPUs (AMD EPYC, Intel Xeon).", "rev-vdW-DF2 single point (150 atoms): 126 s on 16 vCPUs (AMD EPYC).", "RPBE single point (150 atoms): 131 s on 16 vCPUs (AMD EPYC)."]}